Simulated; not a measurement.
{"formula": "CsOsF8", "space_group": "P4/nmm", "property": "refractive index and optical absorption", "method": {"name": "r²SCAN by independent particles, moved to HSE06's gap, without excitons, local fields, phonons or spin–orbit coupling", "program": "dft", "known_error": "We have no test on magnets, and in our tests on 54 other crystals with direct gaps over 1.2 eV, it missed the refractive index measured below the gap by 3% on average."}, "notes": ["Spin–orbit coupling, which is left out, may change the gap and this spectrum.", "The onsets share the error of HSE06's gap. In our one test on a magnet of a 4d or 5d metal HSE06's gap was about 2 eV wider than the measured one, and in 44 magnetic insulators of 3d metals it missed by 0.7 eV on average.", "The remaining notes are on the crystal's structure and ground state.", "The magnetic orders were compared without spin–orbit coupling, which is strong on Os, and can change which is lowest.", "r²SCAN can choose the wrong magnetic order, or give one to a crystal that really has none."], "caution": "Some of these results are doubtful; see the notes after them.", "values": {"refractive_index_at_long_wavelengths": 1.68, "electronic_permittivity": 2.84, "refractive_index_at_589_nm": 1.72, "refractive_index_at_589_nm_by_polarisation": {"across c": 1.73, "along c": 1.7}, "birefringence_at_long_wavelengths": 0.037, "birefringence_at_589_nm": 0.027, "abbe_number": 24, "onset_of_direct_absorption_at_1_per_μm_eV": 2.9, "onset_above_band_gap_eV": 0.0, "onset_of_direct_absorption_at_10_per_μm_eV": 4.69, "direct_absorption_at_589_nm_per_μm": 0, "efficiency_of_an_ideal_solar_cell_0.5_μm_thick_by_direct_absorption_percent": 1.2}, "structure": {"origin_choice": 2, "cell": {"a": 7.862, "c": 5.094}, "sites": [["Cs", "2a", 0.75, 0.25, 0], ["Os", "2c", 0.25, 0.25, 0.3839], ["F", "8i", 0.25, 0.0449, 0.5799], ["F", "8j", 0.1054, 0.1054, 0.1823]], "relaxed_in": "r²SCAN", "starting_structure": "a guess, made by putting other elements into another crystal's structure, and relaxing or resizing it with learned potentials"}, "ground_state": {"method": "r²SCAN", "program": "dft", "energy_above_hull_meV_per_atom": 0, "magnetic_order": "antiferromagnetic"}, "notes_on_the_results": {"notes": ["Every transition is moved up by 1.47 eV, which makes the least direct gap 2.90 eV, as in HSE06. That is also its band gap, to within 0.02 eV.", "The transition across r²SCAN's least direct gap is weak: its Kane energy 2|p|²/m is 0.02 eV, as a mean over polarisations (0.00 across c and 0.05 along c). Several states lie at each end, and the Kane energy is summed over those at one end. The first transition at that point whose mean Kane energy is 1 eV or more lies 2.64 eV higher.", "Some polarisation reaches 1 per μm at 2.90 eV, and each has done so by 3.98 eV. But they don't all reach it at once until 4.53 eV. By axis, it is first reached at 3.97 eV across c and 2.90 eV along c.", "Up to 10 eV, the mean ε₂, smoothed by 0.1 eV, has 5 peaks, of which the lowest in energy and the most prominent are 0.87 at 4.8 eV, 3.0 at 5.6 eV, 4.8 at 7.4 eV and 5.8 at 9.5 eV.", "Sunlight (AM1.5G) offers 2.5 mA/cm² above the band gap of 2.89 eV, of which a film 500 nm thick on a mirror, with no reflection at its front, absorbs 0.5. With only the radiative loss of a perfect absorber with that gap, a film's efficiency would be 1.2%. That is as uncertain as the absorption near the edge.", "The shift exceeds the gap that it corrects, so the strength of the absorption near the edge is uncertain. Where that absorption is strong, the index is uncertain too, even at long wavelengths. In a magnet one shift for all transitions is crude, and those within an ion's own shell, which colour many such crystals, are missing. If p, d or f levels of Os form a band edge, spin–orbit coupling mixes them, which can brighten a weak or forbidden transition, though not one that parity forbids, and can shrink the spread between polarisations.", "The remaining notes are on the crystal's structure and ground state.", "Without a U, the gap in r²SCAN of a compound with moments on an open d shell can be several times too narrow."]}, "run_times": {"this_property": ["HSE06 single point with band energies (40 atoms, 18 k-points, bands at 4 k-points, spin-polarised): 1.7 min on 32 vCPUs (Intel Xeon).", "r²SCAN single point with independent-particle optics (40 atoms, 64 k-points, 311 bands, k·p interpolation between the k-points, spin-polarised): 3.2 min on 16 vCPUs (Intel Xeon).", "r²SCAN single point with independent-particle optics (40 atoms, 64 k-points, 1 k-point for the optics, 73 empty bands, spin-polarised): 94 s on 16 vCPUs (Intel Xeon).", "Together these used 2.2 vCPU-hours."]}}